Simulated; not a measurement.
{"formula": "SrCaHf2O6", "space_group": "Imm2", "property": "Seebeck coefficient against doping and temperature", "of": {"carriers": "electrons"}, "method": {"name": "Boltzmann equation at a constant relaxation time, on r²SCAN's bands with spin–orbit coupling", "program": "The DFT code and BoltzTraP2 26.3.1", "known_error": "In our only tests with gaps over 1 eV in r²SCAN, on three oxides and TiCoSb, whose gaps reach 2.2 eV, it fell short of all 14 measured coefficients, typically by a third."}, "notes": ["BoltzTraP2 interpolated the bands from 211 k-points that symmetry leaves distinct, and misses further points near the edges by about 1 meV.", "Each mass is that of one parabolic band with as many electrons and the same conductivity or Seebeck coefficient.", "The values without an axis are for grains of all orientations side by side.", "While one sign of carrier conducts, the coefficient depends on how the relaxation time changes with energy, and not on its length. The second set of values has scattering in proportion to the density of states, which in doped crystals missed measurements by more, nearly always falling short, and sometimes had the wrong sign.", "Doping only moves the Fermi level in the static crystal's bands, which is crude at 10²¹ per cm³. Phonon drag and polarons are left out, and whether the crystal can be so doped or so heated isn't calculated.", "The remaining notes are on the crystal's structure and ground state.", "The gap in r²SCAN is typically 20 to 30% too narrow, by our tests."], "caution": "Some of these results are doubtful; see the notes after them.", "structure": {"cell": {"a": 5.761, "b": 8.043, "c": 5.729}, "sites": [["Sr", "2a", 0, 0, 0], ["Ca", "2b", 0, 0.5, 0.0335], ["Hf", "4d", 0, 0.2501, 0.5109], ["O", "2a", 0, 0, 0.4262], ["O", "2b", 0, 0.5, 0.618], ["O", "8e", 0.2414, 0.303, 0.2502]], "relaxed_in": "r²SCAN", "starting_structure": "a calculated one, made by putting other elements into a structure from the Materials Project or the Crystallography Open Database and relaxing it with the learned potential PET-OMat"}, "values": {"net_doping_per_cm3": [1e+18, 1e+19, 1e+20, 1e+21], "seebeck_coefficient_microvolt_per_K": {"300 K": [-463, -268, -103, -35], "600 K": [-557, -360, -176, -72], "900 K": [-620, -422, -234, -108]}, "seebeck_coefficient_with_scattering_by_density_of_states_microvolt_per_K": {"300 K": [-412, -221, -70, 1], "600 K": [-502, -305, -125, -7], "900 K": [-552, -355, -166, -24]}, "seebeck_coefficient_by_axis_microvolt_per_K": {"a": {"300 K": [-464, -270, -104, -31], "600 K": [-557, -360, -176, -65], "900 K": [-618, -420, -231, -99]}, "b": {"300 K": [-457, -263, -98, -52], "600 K": [-551, -355, -173, -99], "900 K": [-627, -430, -246, -145]}, "c": {"300 K": [-463, -269, -104, -35], "600 K": [-558, -361, -177, -70], "900 K": [-620, -422, -234, -104]}}, "conductivity_over_relaxation_time_1e18_per_ohm_m_s": {"300 K": [0.04, 0.4, 3.9, 32], "600 K": [0.038, 0.38, 3.7, 31], "900 K": [0.036, 0.36, 3.6, 30]}, "conductivity_over_relaxation_time_by_axis_1e18_per_ohm_m_s": {"a": {"300 K": [0.056, 0.56, 5.5, 44], "600 K": [0.054, 0.54, 5.3, 43], "900 K": [0.052, 0.52, 5.0, 41]}, "b": {"300 K": [0.016, 0.16, 1.5, 13], "600 K": [0.015, 0.15, 1.4, 13], "900 K": [0.014, 0.14, 1.4, 14]}, "c": {"300 K": [0.047, 0.47, 4.6, 38], "600 K": [0.046, 0.46, 4.5, 37], "900 K": [0.044, 0.44, 4.3, 36]}}, "fermi_level_above_the_conduction_band_bottom_eV": {"300 K": [-0.07, -0.01, 0.09, 0.38], "600 K": [-0.2, -0.08, 0.07, 0.36], "900 K": [-0.36, -0.18, 0.02, 0.34]}, "conductivity_mass_in_electron_masses": {"300 K": [0.71, 0.71, 0.73, 0.89], "600 K": [0.74, 0.74, 0.75, 0.91], "900 K": [0.77, 0.78, 0.79, 0.93]}, "seebeck_mass_in_electron_masses": {"300 K": [0.79, 0.79, 0.81, 1.2], "600 K": [0.82, 0.82, 0.84, 1.2], "900 K": [0.89, 0.89, 0.92, 1.3]}, "highest_power_factor_over_relaxation_time_1e10_W_per_m_K2_s": {"300 K": 4.2, "600 K": 16, "900 K": 36}, "doping_at_that_power_factor_per_cm3": {"300 K": 7e+19, "600 K": 1e+21, "900 K": 1e+21}, "seebeck_coefficient_at_that_power_factor_microvolt_per_K": {"300 K": -128, "600 K": -72, "900 K": -108}, "with_a_coefficient_of_at_least_100_microvolt_per_K": {"highest_power_factor_over_relaxation_time_1e10_W_per_m_K2_s": {"600 K": 13}, "doping_at_that_power_factor_per_cm3": {"600 K": 4e+20}, "seebeck_coefficient_at_that_power_factor_microvolt_per_K": {"600 K": -101}}, "gap_of_these_bands_eV": 4.65}, "ground_state": {"method": "r²SCAN", "program": "dft", "energy_above_hull_meV_per_atom": 20, "magnetic_order": "none"}, "notes_on_the_results": {"notes": ["The bands have a gap of 4.65 eV, against a gap of 4.70 eV without spin–orbit coupling.", "Within 0.3 eV of their bottom, the conduction bands have minima at Γ (one valley).", "The highest power factor is sought among the dopings of 10¹⁷ to 10²¹ per cm³ that give the coefficient the carriers' own sign, and leave the Fermi level within 0.5 eV of the gap. At 600 and 900 K it is still rising at one of those limits. At 600 K its coefficient is under 100 μV/K in size, so the carriers' own conduction of heat would leave a poor thermoelectric."]}, "run_times": {"this_property": ["r²SCAN+SOC single point with band energies, 3 runs (10 atoms, 4×4×4 k-mesh): from 10 s (bands at 50 k-points) to 33 s (bands at 135 k-points) on 16 vCPUs (AMD EPYC), summing to 60 s.", "BoltzTraP2, band interpolation and Boltzmann transport (10 atoms, 26 bands, 211 irreducible k-points): 10 s on 4 vCPUs (Intel Xeon).", "BoltzTraP2, band interpolation and search for valleys (10 atoms, 26 bands, 211 irreducible k-points): 4 s on 4 vCPUs (Intel Xeon).", "Together these used 17 vCPU-minutes."]}}